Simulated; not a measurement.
{"formula": "GaP", "space_group": "F-43m", "property": "a dopant's or impurity's charge states, levels and formation energy", "of": {"defect": "interstitial Mo"}, "series": ["Guests between the atoms in GaP (F-43m)", "Mo between the atoms in different crystals"], "results": {"r²SCAN": {"method": {"name": "r²SCAN supercell at one k-point, searched from several starting structures in PBEsol, corrected for its size, and set against HSE06's band edges, with the energies of the states that are stable or nearly so from a larger supercell of 128 atoms", "program": "VASP 6.6.1 for the supercells and the alignment of the band edges, and our DFT code for the host's permittivities, gap in HSE06 and competing phases, with our own scripts for the search, the relaxations and the size correction", "known_error": "As it's run here, against 10 measured levels of interstitials (all in Si or Ge), this method was 0.08 eV off on average, or 7% of the gap (18% at worst), where guessing mid-gap is 27% off. Any that it didn't find in the gap (2) count as at its edge. That passed our mark. As it's run here, against 33 measured levels of 4d and 5d metals on a site (21 in Si or Ge), this method was 0.18 eV off on average, or 14% of the gap (35% at worst), and mostly too high, where guessing mid-gap is 26% off. Any that it didn't find in the gap (5) count as at its edge. That passed our mark. The tests of the method as it's run here weren't blind: the calculation, and our rules for which values count, were refined after results on those cases had been seen, though nothing was fitted to them. Formation energies were checked only for 8 interstitial 3d metals in Si, and were 0.43 eV (16%) from measured ones on average, and mostly too low.", "formation_energies": "They are VASP's, all lowered by 0.04 eV, which is our DFT code's difference from it on single points at a charge of 0, each with its own elements. That is because VASP's PAW files here are lighter."}, "values": {"host_band_gap_in_HSE06_eV": 2.26, "stable_charges": [2, 1, 0], "transition_levels": [{"charges": "+2/+1", "above_valence_band_eV": 0.45, "below_conduction_band_eV": 1.81}, {"charges": "+1/0", "above_valence_band_eV": 0.96, "below_conduction_band_eV": 1.3}], "formation_energy_with_fermi_level_at_valence_band_top_eV": {"+4": 3.6, "+3": 2.77, "+2": 2.7, "+1": 3.15, "0": 4.11, "-1": 6.72, "-2": 9.22}, "formation_energy_with_fermi_level_in_mid_gap_eV": 4.11, "growth_for_these_energies": {"favours_the_defect": "most", "chemical_potentials_from_elements_at_0_K_eV": {"Mo": -0.47}, "in_equilibrium_with": ["solid MoGa₄ (structure by analogy)", "solid MoP from the Materials Project"]}, "unpaired_electrons": {"+2": 2, "+1": 1, "0": 0}, "capture_of_a_carrier": {"charge_before": 1, "captures": "electron", "zero_phonon_line_eV": 1.3, "relaxation_energy_eV": 0.17, "mean_phonon_energy_meV": 31, "huang_rhys_factor": 5.4, "classical_barrier_to_nonradiative_capture_eV": 1.91, "emission_peak_if_radiative_eV": 1.13, "emission_width_at_300_K_eV": 0.23}}, "bader_charges": {"method": "Bader's partition of r²SCAN's density in our DFT code, on VASP's structures and spins, in units of e. They are usually much smaller than formal charges.", "by_the_cell's_charge": {"+2": {"guest": 0.79, "nearest_neighbours": [{"element": "Ga", "count": 4, "mean_charge": 0.86, "in_the_perfect_crystal": 0.92}, {"element": "P", "count": 6, "mean_charge": -0.93, "in_the_perfect_crystal": -0.92}]}, "+1": {"guest": 0.62, "nearest_neighbours": [{"element": "Ga", "count": 4, "mean_charge": 0.86, "in_the_perfect_crystal": 0.92}, {"element": "P", "count": 6, "mean_charge": -0.95, "in_the_perfect_crystal": -0.92}]}, "0": {"guest": 0.46, "nearest_neighbours": [{"element": "Ga", "count": 4, "mean_charge": 0.85, "in_the_perfect_crystal": 0.92}, {"element": "P", "count": 6, "mean_charge": -0.98, "in_the_perfect_crystal": -0.92}]}}}, "second_code": {"method": "Our DFT code repeated the stable states in r²SCAN as single points on VASP's structures and spins, with its own PAW files and its own energies of the elements. It then searched each for a lower electronic state, with the spin free and the atoms held. The structures, the band edges, any change in a larger supercell and any hydrogen-like estimate are taken from the first calculation, so those aren't checked.", "levels_above_valence_band": {"(+2/+1)": {"VASP_eV": 0.45, "dft_eV": 0.45, "difference_as_percent_of_the_gap": 0.3}, "(+1/0)": {"VASP_eV": 0.96, "dft_eV": 0.97, "difference_as_percent_of_the_gap": 0.3}}, "formation_energy_from_the_elements_in_mid_gap": {"VASP_eV": 3.69, "dft_eV": 3.65, "difference_as_percent": -1.1}, "search_by_charge": {"+2": "It found no state more than 0.05 eV lower.", "+1": "It found no state more than 0.05 eV lower.", "0": "It found no state more than 0.05 eV lower."}}, "g0w0": {"method": "Our DFT code ran G₀W₀ from r²SCAN, without spin–orbit coupling, on the host's own cell, with a k-mesh of 4×4×4, and on the defect's closed shells, with the supercell's 54 sites and one k-point. A closed shell's quasiparticle gives the level with the atoms held, and our own code corrects that for the cell's size, taking its charge as a point. VASP's energy of the relaxation that follows is added where an electron leaves, and subtracted where one arrives. A level that takes several electrons at once is the mean of its steps. These levels weren't converged in the cell's size or checked against measurements, and a d or f level can depend strongly on the functional from which G₀W₀ starts.", "host's_gap_eV": 2.4, "levels": {"(+1/0)": {"r²SCAN's_level_as_percent_of_HSE06's_gap": 43, "G₀W₀'s_level_above_its_valence_band_eV": 1.07, "as_percent_of_its_gap": 44, "steps": [{"from_charge": 0, "to_charge": 1, "G₀W₀'s_level_with_the_atoms_held_eV": 0.91, "r²SCAN's_relaxation_energy_eV": 0.18, "change_in_a_larger_supercell_eV": -0.03}]}}}}, "HSE06": {"method": {"name": "HSE06 supercell at one k-point, with the atoms relaxed from where r²SCAN left them after a search in PBEsol, and corrected for its size, with r²SCAN's changes of energy in a larger supercell of 128 atoms", "program": "Our DFT code, after the semilocal runs in VASP 6.6.1, with our own scripts for the search, the relaxations and the size correction", "known_error": "As it's run here, against 9 measured levels of interstitials (all in Si or Ge), this method was 0.13 eV off on average, or 12% of the gap (28% at worst), where guessing mid-gap is 26% off. Any that it didn't find in the gap (2) count as at its edge. That missed our pass mark, since it lacked over a fifth of the levels. It gave no value for 1 more. As it's run here, against 33 measured levels of 4d and 5d metals on a site (21 in Si or Ge), this method was 0.12 eV off on average, or 10% of the gap (32% at worst), and mostly too high, where guessing mid-gap is 26% off. Any that it didn't find in the gap (6) count as at its edge. That passed our mark. The tests of the method as it's run here weren't blind: the calculation, and our rules for which values count, were refined after results on those cases had been seen, though nothing was fitted to them."}, "values": {"host_band_gap_eV": 2.26, "stable_charges": [2, 1, 0], "transition_levels": [{"charges": "+2/+1", "above_valence_band_eV": 0.45, "below_conduction_band_eV": 1.81}, {"charges": "+1/0", "above_valence_band_eV": 1.01, "below_conduction_band_eV": 1.25}], "capture_of_a_carrier": {"charge_before": 1, "captures": "electron", "zero_phonon_line_eV": 1.25, "relaxation_energy_eV": 0.16, "mean_phonon_energy_meV": 29, "huang_rhys_factor": 5.6, "classical_barrier_to_nonradiative_capture_eV": 1.8, "emission_peak_if_radiative_eV": 1.09, "emission_width_at_300_K_eV": 0.23}}}, "DD-RSH-CAM": {"method": {"name": "DD-RSH-CAM supercell at one k-point, with the atoms relaxed from where r²SCAN left them after a search in PBEsol, and corrected for its size, with r²SCAN's changes of energy in a larger supercell of 128 atoms", "program": "Our DFT code, after the semilocal runs in VASP 6.6.1, with our own scripts for the search, the relaxations and the size correction", "known_error": "As it's run here, against 9 measured levels of interstitials (all in Si or Ge), this method was 0.23 eV off on average, or 20% of the gap (54% at worst), and mostly too high, where guessing mid-gap is 26% off. Any that it didn't find in the gap (2) count as at its edge. That missed our pass mark, since it lacked over a fifth of the levels. It gave no value for 1 more. As it's run here, against 31 measured levels of 4d and 5d metals on a site (21 in Si or Ge), this method was 0.17 eV off on average, or 13% of the gap (32% at worst), and mostly too high, where guessing mid-gap is 25% off. Any that it didn't find in the gap (6) count as at its edge. That passed our mark. It gave no value for 2 more. The tests of the method as it's run here weren't blind: the calculation, and our rules for which values count, were refined after results on those cases had been seen, though nothing was fitted to them."}, "values": {"host_band_gap_eV": 2.31, "stable_charges": [3, 2, 1, 0], "transition_levels": [{"charges": "+3/+2", "above_valence_band_eV": 0.02, "below_conduction_band_eV": 2.3}, {"charges": "+2/+1", "above_valence_band_eV": 0.55, "below_conduction_band_eV": 1.76}, {"charges": "+1/0", "above_valence_band_eV": 1.09, "below_conduction_band_eV": 1.22}], "capture_of_a_carrier": {"charge_before": 1, "captures": "electron", "zero_phonon_line_eV": 1.22, "relaxation_energy_eV": 0.17, "mean_phonon_energy_meV": 29, "huang_rhys_factor": 5.7, "classical_barrier_to_nonradiative_capture_eV": 1.68, "emission_peak_if_radiative_eV": 1.06, "emission_width_at_300_K_eV": 0.23}}}}, "agreement": "The functionals r²SCAN, HSE06 and DD-RSH-CAM agree that this defect can turn positive (a donor level), but not on its charges: in r²SCAN and HSE06 it is stable at a charge of +2, +1 and 0; in DD-RSH-CAM at +3, +2, +1 and 0. A level counts here however deep it is, and needn't dope the crystal. Of the levels that can be compared, (+1/0) differs most: r²SCAN, HSE06 and DD-RSH-CAM put it 42%, 45% and 47% of the way up their gaps, and differ by 5% of the gap. These results aren't independent: the hybrids start from r²SCAN's structures and spins, or from each other's, and try no other charge, and r²SCAN takes HSE06's band edges.", "formation_energy_from_the_elements_in_mid_gap": {"about": "The guest comes from its element at 0 K, and any atom that it replaces returns to its own, so no compound limits their chemical potentials. The Fermi level is in the middle of HSE06's gap, and each method has its own lowest charge there. The elements have r²SCAN's structures and magnetic orders in each method, but for weak moments and moves worth under 0.05 eV, and any change that r²SCAN found in a larger supercell is added in each. Unless it's noted otherwise, the r²SCAN and rev-vdW-DF2 values are VASP's, shifted by our DFT code's difference from it on single points in r²SCAN. The HSE06 value comes from the same code and supercells as its levels, with no dispersion forces. The rev-vdW-DF2 value comes from single points in VASP on r²SCAN's structures and spins, at each charge within 0.5 eV of the lowest in r²SCAN. HSE06's and rev-vdW-DF2's formation energies haven't been checked against measurements. HSE06's value rests on elemental Mo, and a hybrid is poorly suited to a metal with partly filled d bands.", "r²SCAN": {"program": "VASP, shifted towards our DFT code", "charge": 0, "energy_eV": 3.65}, "HSE06": {"program": "our DFT code", "charge": 0, "energy_eV": 3.56, "by_charge_with_fermi_level_at_valence_band_top_eV": {"+2": 2.1, "+1": 2.55, "0": 3.56}}, "rev-vdW-DF2": {"program": "VASP, shifted towards our DFT code", "charge": 0, "energy_eV": 3.62}, "agreement": {"on_the_sign": "they agree", "spread_eV": 0.09, "spread_as_percent_of_the_mean_size": 2}}, "explaining_quantities": {"about": "These are for the first supercell, and the charges that came out stable, except those whose energy is only an estimate. Each functional relaxes from the last one's structure, and stops once it's predicted to gain under 8 meV more (16 in r²SCAN, after its first step), so distances may be a few hundredths of an Å off its own minimum, or still the last one's. One k-point can split bonds that should be equal, by as much as 6% for a soft centre in a narrow gap, and so a splitting of that size doesn't show a real distortion. A guest's move off its site may be false too. Orbitals are Kohn–Sham ones at the supercell's one k-point, which misses the band edges, and count from that functional's own valence-band top with no correction for the cell's charge, so they aren't transition levels. The nearest atoms needn't all be bonded.", "host_band_edges_on_r²SCAN's_structure_with_the_mean_potentials_aligned": {"r²SCAN": {"valence_band_top_eV": 0.0, "conduction_band_bottom_eV": 1.85}, "HSE06": {"valence_band_top_eV": -0.25, "conduction_band_bottom_eV": 2.01}}, "host_static_permittivity_in_r²SCAN_principal_values": [11.4, 11.4, 11.4], "r²SCAN": {"moments_and_shares": "within VASP's atomic spheres", "by_charge": {"+2": {"nearest_atoms_Å": {"Ga": [2.52, 2.56, 2.59, 2.59], "P": [2.68, 2.69, 2.69, 2.74, 2.74, 2.79]}, "largest_move_of_a_host_atom_Å": 0.24, "the_cell's_moment_μB": 2, "moment_on_the_guest_μB": 1.35, "highest_filled_orbital": {"eV": 0.18, "percent_on_the_guest": 64}, "lowest_empty_orbital": {"eV": 0.75, "percent_on_the_guest": 64}}, "+1": {"nearest_atoms_Å": {"Ga": [2.49, 2.49, 2.58, 2.59], "P": [2.65, 2.73, 2.74, 2.74, 2.74, 2.77]}, "largest_move_of_a_host_atom_Å": 0.24, "the_cell's_moment_μB": 1, "moment_on_the_guest_μB": 0.69, "highest_filled_orbital": {"eV": 0.47, "percent_on_the_guest": 62}, "lowest_empty_orbital": {"eV": 1.06, "percent_on_the_guest": 65}}, "0": {"nearest_atoms_Å": {"Ga": [2.48, 2.49, 2.53, 2.53], "P": [2.72, 2.73, 2.73, 2.73, 2.74, 2.76]}, "largest_move_of_a_host_atom_Å": 0.15, "the_cell's_moment_μB": 0, "highest_filled_orbital": {"eV": 0.73, "percent_on_the_guest": 63}, "lowest_empty_orbital": {"eV": 2.15, "percent_on_the_guest": 37}}}}, "HSE06": {"moments_and_shares": "Hirshfeld's and Voronoi's, in our DFT code", "by_charge": {"+2": {"nearest_atoms_Å": {"Ga": [2.53, 2.58, 2.61, 2.61], "P": [2.67, 2.67, 2.67, 2.71, 2.72, 2.76]}, "largest_move_of_a_host_atom_Å": 0.25, "the_cell's_moment_μB": 2, "moment_on_the_guest_μB": 1.35, "highest_filled_orbital": {"eV": 0.05, "percent_on_the_guest": 44}, "lowest_empty_orbital": {"eV": 1.32, "percent_on_the_guest": 43}}, "+1": {"nearest_atoms_Å": {"Ga": [2.5, 2.5, 2.6, 2.61], "P": [2.64, 2.72, 2.72, 2.72, 2.72, 2.74]}, "largest_move_of_a_host_atom_Å": 0.25, "the_cell's_moment_μB": 1, "moment_on_the_guest_μB": 0.68, "highest_filled_orbital": {"eV": 0.4, "percent_on_the_guest": 42}, "lowest_empty_orbital": {"eV": 1.67, "percent_on_the_guest": 42}}, "0": {"nearest_atoms_Å": {"Ga": [2.49, 2.5, 2.54, 2.54], "P": [2.7, 2.71, 2.72, 2.72, 2.73, 2.75]}, "largest_move_of_a_host_atom_Å": 0.16, "the_cell's_moment_μB": 0, "highest_filled_orbital": {"eV": 0.7, "percent_on_the_guest": 43}, "lowest_empty_orbital": {"eV": 2.63, "percent_on_the_guest": 9}}}}, "DD-RSH-CAM": {"moments_and_shares": "Hirshfeld's and Voronoi's, in our DFT code", "by_charge": {"+3": {"nearest_atoms_Å": {"Ga": [2.62, 2.62, 2.63, 2.63], "P": [2.68, 2.68, 2.68, 2.68, 2.68, 2.7]}, "largest_move_of_a_host_atom_Å": 0.27, "the_cell's_moment_μB": 3, "moment_on_the_guest_μB": 2.12, "highest_filled_orbital": {"eV": -0.31, "percent_on_the_guest": 1}, "lowest_empty_orbital": {"eV": 1.24, "percent_on_the_guest": 44}}, "+2": {"nearest_atoms_Å": {"Ga": [2.53, 2.59, 2.62, 2.62], "P": [2.66, 2.66, 2.66, 2.71, 2.72, 2.75]}, "largest_move_of_a_host_atom_Å": 0.26, "the_cell's_moment_μB": 2, "moment_on_the_guest_μB": 1.4, "highest_filled_orbital": {"eV": 0.05, "percent_on_the_guest": 44}, "lowest_empty_orbital": {"eV": 1.5, "percent_on_the_guest": 40}}, "+1": {"nearest_atoms_Å": {"Ga": [2.5, 2.5, 2.61, 2.61], "P": [2.64, 2.71, 2.71, 2.71, 2.71, 2.73]}, "largest_move_of_a_host_atom_Å": 0.25, "the_cell's_moment_μB": 1, "moment_on_the_guest_μB": 0.71, "highest_filled_orbital": {"eV": 0.39, "percent_on_the_guest": 42}, "lowest_empty_orbital": {"eV": 1.83, "percent_on_the_guest": 40}}, "0": {"nearest_atoms_Å": {"Ga": [2.49, 2.5, 2.54, 2.54], "P": [2.7, 2.71, 2.71, 2.71, 2.72, 2.74]}, "largest_move_of_a_host_atom_Å": 0.17, "the_cell's_moment_μB": 0, "highest_filled_orbital": {"eV": 0.66, "percent_on_the_guest": 43}, "lowest_empty_orbital": {"eV": 2.71, "percent_on_the_guest": 6}}}}}, "structure": {"host": {"relaxed_in": "r²SCAN", "relaxed_by": "our DFT code", "cell": {"a": 5.452}, "sites": [["Ga", "4a", 0, 0, 0], ["P", "4c", 0.25, 0.25, 0.25]], "starting_structure": "a measured one from the Crystallography Open Database"}, "defect_in_r²SCAN": {"supercell_vectors_Å": [[-8.178, 0.0, 8.178], [0.0, 8.178, 8.178], [-8.178, 8.178, 0.0]], "the_16_nearest_atoms_from_the_guest_by_charge_Å": {"+2": [["Ga", -1.44, 1.5, -1.43], ["Ga", 1.44, 1.55, 1.44], ["Ga", -1.54, -1.47, 1.48], ["Ga", 1.49, -1.47, -1.53], ["P", 0.0, -2.68, 0.0], ["P", -0.02, -0.01, 2.69], ["P", 2.69, -0.01, -0.02], ["P", 0.02, -0.02, -2.74], ["P", -2.74, -0.02, 0.02], ["P", 0.01, 2.79, 0.01], ["Ga", 4.07, -1.38, 1.36], ["Ga", 1.36, -1.38, 4.07], ["Ga", 1.37, -4.07, 1.37], ["Ga", -1.38, -4.07, -1.38], ["Ga", 4.08, 1.4, -1.39], ["Ga", -1.4, 1.4, 4.08]], "+1": [["Ga", -1.43, 1.45, -1.43], ["Ga", 1.43, 1.46, 1.42], ["Ga", 1.52, -1.43, -1.52], ["Ga", -1.52, -1.44, 1.52], ["P", -0.01, -2.65, 0.0], ["P", -0.05, -0.02, 2.73], ["P", -2.74, -0.02, 0.04], ["P", 0.05, -0.02, -2.74], ["P", 2.74, -0.02, -0.04], ["P", 0.0, 2.77, 0.0], ["Ga", 1.36, -4.05, 1.36], ["Ga", -1.37, -4.06, -1.37], ["Ga", 1.36, -1.37, 4.09], ["Ga", -4.09, -1.37, -1.37], ["Ga", 4.09, -1.37, 1.36], ["Ga", -1.37, -1.36, -4.09]], "0": [["Ga", -1.43, 1.43, -1.43], ["Ga", 1.44, 1.43, 1.44], ["Ga", -1.45, -1.47, 1.46], ["Ga", 1.45, -1.47, -1.45], ["P", 0.01, 2.72, 0.01], ["P", -2.73, -0.02, 0.02], ["P", 0.03, -0.02, -2.73], ["P", 2.73, -0.01, -0.02], ["P", -0.02, -0.02, 2.74], ["P", 0.0, -2.76, 0.0], ["Ga", 1.37, 4.06, -1.36], ["Ga", -1.36, 4.06, 1.37], ["Ga", -4.07, -1.39, -1.35], ["Ga", -4.07, 1.34, 1.38], ["Ga", 1.38, 1.34, -4.08], ["Ga", -1.35, -1.39, -4.07]]}}}, "notes": {"on all the methods": ["Charges from +6 to −4 were calculated, in a supercell of 54 atoms whose images lie 11.6 Å apart. There, at one mean-value k-point, away from Γ, VASP relaxed 110 defect structures with PBEsol, and then, with r²SCAN, the best at each charge that the defect held. A relaxation stops, often at its first step in the second functional, once it is predicted to gain under 4 meV more in the first or 8 meV in the second (16 after its first step), and that gain is counted. One that runs out of steps may have up to 50 meV left. The size correction (after Kumagai and Oba) uses a static permittivity of 11.4. Of the structures in PBEsol, 48 began from random places, at charges of +2, +1, 0 and −1. Where PBEsol left other forms near the best there, the lowest few were relaxed in r²SCAN too. Last, six in PBEsol began from the best structure of a nearby charge, which led to a lower state at a charge of +3. That stage, with its finds carried to nearby charges, lowered the first supercell's own state by 0.36 eV at +3.", "Only its likeliest places and some random ones were calculated, so a lower one may have been missed.", "A guest that takes a host atom's site, and leaves that atom between the others, can count as this defect too, but the search often misses such forms. The values aren't compared with those of the two as separate defects, which may cost less.", "Only the nearest neighbours are listed, so longer bonds may be left out.", "Every value leaves out spin–orbit coupling, which in r²SCAN narrows the host's gap by 0.03 eV (1%).", "The host was relaxed with its symmetry kept. On a coarser k-mesh that both codes took, VASP's gap with the supercell's PAW files differs from our DFT code's in HSE06 by +0.000 eV (+0.0%), and in DD-RSH-CAM by +0.011 eV (+0.5%).", "DD-RSH-CAM's share of exact exchange comes from the electronic permittivity in r²SCAN, and wasn't made self-consistent. Fitted to the screening in the random-phase approximation on r²SCAN's bands, its inverse range is 1.25 Å⁻¹.", "The search can still miss a lower structure. In 91 settled defects of a random sample, twelve further random starting structures at each charge that they held lowered the least energy at some Fermi level by over 0.1 eV in 11, in r²SCAN's first supercell. The median of those falls was 0.4 eV (17% of the gap), and the largest 1.9 eV. Counting unstable charges too, 27 of 424 states fell by over 0.1 eV. This record's values include no such further random structures.", "At a charge of +3, the search's last stage replaced its earlier state, for a gain of under 0.5 eV. That earlier state could still be the lower in a larger supercell or a hybrid.", "To scale any error here, 0.1 eV is 4.4% of this crystal's gap in HSE06. The tests and other runs of ours that the methods' notes cite mostly used earlier builds of the programs."], "on r²SCAN": ["Aligned by the mean electrostatic potential, HSE06's valence-band top lies 0.25 eV below r²SCAN's, and its conduction-band bottom 0.16 eV above r²SCAN's, whose gap is 1.85 eV with the supercell's settings. Unless it is said below, a deep level stays put while those edges move, so its depth changes by that edge's shift.", "With r²SCAN, VASP also relaxed the states that are stable or nearly so in a larger supercell, of 128 atoms whose images lie 15.4 Å apart, and corrected them likewise. That changed their energies by −0.11 eV at +3, −0.03 eV at +2, 0.00 eV at +1 and −0.02 eV at 0. The results include those changes, while the structures and the relaxation that follows a capture are the first cell's. Any other charge takes the change of the nearest one that was repeated. Counting from the valence-band top, the first cell alone gave (+2/+1) at 0.42 eV; (+1/0) at 0.99 eV.", "No negative state was found to be stable in the gap (though the crossing (0/−1) lies only 0.35 eV inside the conduction band).", "At a charge of +2, with two unpaired electrons and 82% of the atoms' spin on one Mo, it has 4 Ga at 2.52 to 2.59 Å and 6 P at 2.68 to 2.79 Å. At a charge of +1, with one unpaired electron and 79% of the atoms' spin on one Mo, it has 4 Ga at 2.49 to 2.59 Å and 6 P at 2.65 to 2.77 Å. At a charge of 0, it has 4 Ga at 2.48 to 2.53 Å and 6 P at 2.72 to 2.76 Å.", "At a charge of −2 it or the atoms near it can rearrange, but the best such structure that was found misses being stable by 0.59 eV where it comes nearest: it has 6 P at 2.55 to 2.83 Å and 4 Ga at 2.56 to 2.67 Å, and one Ga atom has moved 1.2 Å off its site.", "From its element at 0 K, whatever else that would form, it costs 0.47 eV less.", "At a charge of +1 the defect can capture an electron from the conduction-band bottom, which frees 1.30 eV. The atoms then move, by 1.6 amu^½ Å in mass-weighted distance, and give 0.17 eV to phonons, so the emission peaks at 1.13 eV. Of that relaxation, 0.04 eV is the correction for the cell's size, mostly for the ions' polarisation beyond it. The motion and its forces are only those within the cell. By the forces that set off that motion, the phonons' mean energy is 31 meV, and so the Huang–Rhys factor is 5.4. That makes the band 0.17 eV wide at half its height in the cold, and 0.23 eV at 300 K. The two states' parabolas cross 1.9 eV up, which is the classical barrier to capture without light. Any error in HSE06's gap passes into these energies. Stiff modes rule the phonons' mean energy, so the Huang–Rhys factor is a lower bound. This isn't the light of a transition within Mo's own d or f shells, which wasn't calculated. In our tests of an earlier version of this method in GaN, emission peaks were 0.15 to 0.9 eV too low, or 4 to 26% of its gap.", "Where Mo has a partly filled d or f shell, its levels are less sure, since r²SCAN misplaces such a shell.", "With the Fermi level at the valence-band top, the formation energy is 6.42 eV at a charge of +6, 4.73 eV at +5, 12.33 eV at −3 and 15.16 eV at −4. By these runs those charges are never stable, and in a larger cell the defect may not keep them.", "At a charge of −1, where it isn't stable, the last carriers may be the band's own, which only so small a cell holds near the defect. The size correction reaches 3.2 eV in the first supercell, so the energy at a charge of +4 and +3 is less sure.", "The chemical potentials rest on energies at 0 K in r²SCAN, by our DFT code, of the elements, the host and any competing phases, each relaxed within its symmetry and searched for lower magnetic states in small cells. Those phases were picked from lists of known and predicted crystals by earlier calculations and learned potentials' estimates, so one may have been missed. Unmeasured cells that seem to be only the host with a little of the guest weren't counted.", "The potentials depend on a compound of which our lists have no measured structure. If it isn't really so stable, the defect would usually cost less."], "on HSE06": ["Our DFT code then relaxed the perfect cell and 13 of the defect's structures in HSE06, on the same lattice. The perfect cell's atoms hardly moved. The valence-band top is the perfect cell's highest level, moved by HSE06's step from its k-point to the true top, and the gap of 2.3 eV is HSE06's by our DFT code.", "At each structure's end our DFT code searched for a lower electronic state, with the net spin free. The atoms were held in that search, so it can miss a state that is lower only once they have moved. For the states that count it found none more than 0.03 eV lower.", "With r²SCAN, VASP also relaxed the states that are stable or nearly so in a larger supercell, of 128 atoms whose images lie 15.4 Å apart, and corrected them likewise. That changed their energies by −0.11 eV at +3, −0.03 eV at +2, 0.00 eV at +1 and −0.02 eV at 0. HSE06 wasn't run in that cell, and its energies at those charges are given the same changes. Any other charge takes the change of the nearest one that was repeated.", "As the Fermi level rises through the gap, the defect's charge goes from +2 to +1, then 0. (+2/+1) lies 0.45 eV above the valence-band top and 1.81 eV below the conduction-band bottom. (+1/0) lies 1.01 eV above the valence-band top and 1.25 eV below the conduction-band bottom. No negative state was found to be stable in the gap (though the crossing (0/−1) lies only 0.31 eV inside the conduction band).", "Counting from the valence-band top, the study from r²SCAN's energies, in the same gap, has (+2/+1) at 0.45 eV; (+1/0) at 0.96 eV.", "At a charge of +2, with two unpaired electrons and 67% of the atoms' spin on one Mo, it has 4 Ga at 2.53 to 2.61 Å and 6 P at 2.67 to 2.76 Å. At a charge of +1, with one unpaired electron and 67% of the atoms' spin on one Mo, it has 4 Ga at 2.50 to 2.61 Å and 6 P at 2.64 to 2.74 Å. At a charge of 0, it has 4 Ga at 2.49 to 2.54 Å and 6 P at 2.70 to 2.75 Å.", "At a charge of −2 it can rearrange, but the best such structure that was found misses being stable by 0.74 eV where it comes nearest: it has 6 P at 2.54 to 2.80 Å and 4 Ga at 2.56 to 2.67 Å, and one Ga atom has moved 1.2 Å off its site.", "The defect's own relaxation in HSE06 gained 0.02 eV at +6, 0.01 eV at +5, 0.01 eV at +4, 0.03 eV at +3, 0.03 eV at +2, 0.02 eV at +1, 0.02 eV at 0, 0.02 eV at −1, 0.02 eV at −2, 0.03 eV at −3 and 0.02 eV at −4.", "At a charge of +1 the defect can capture an electron from the conduction-band bottom, which frees 1.25 eV. The atoms then move, by 1.6 amu^½ Å in mass-weighted distance, and give 0.16 eV to phonons, so the emission peaks at 1.09 eV. Of that relaxation, 0.04 eV is the correction for the cell's size, mostly for the ions' polarisation beyond it. The motion and its forces are only those within the cell. By the forces that set off that motion, the phonons' mean energy is 29 meV, and so the Huang–Rhys factor is 5.6. That makes the band 0.16 eV wide at half its height in the cold, and 0.23 eV at 300 K. The two states' parabolas cross 1.8 eV up, which is the classical barrier to capture without light. Any error in HSE06's gap passes into these energies. Stiff modes rule the phonons' mean energy, so the Huang–Rhys factor is a lower bound. This isn't the light of a transition within Mo's own d or f shells, which wasn't calculated. This hybrid's light, as it's calculated here, wasn't checked against measurement.", "Where Mo has a partly filled d or f shell, its levels are less sure, since its starting structures and spins come from semilocal functionals, and a hybrid too can misplace such a shell."], "on DD-RSH-CAM": ["Our DFT code then relaxed the perfect cell and 13 of the defect's structures in DD-RSH-CAM, on the same lattice. The perfect cell's atoms hardly moved. The valence-band top is the perfect cell's highest level, moved by DD-RSH-CAM's step from its k-point to the true top, and the gap of 2.3 eV is DD-RSH-CAM's by our DFT code. DD-RSH-CAM's share of exact exchange falls from 100% at short range to 11% at long range, which is the inverse of the crystal's electronic permittivity, and is half way between at 0.4 Å.", "At each structure's end our DFT code searched for a lower electronic state, with the net spin free. The atoms were held in that search, so it can miss a state that is lower only once they have moved. For the states that count it found none more than 0.03 eV lower.", "With r²SCAN, VASP also relaxed the states that are stable or nearly so in a larger supercell, of 128 atoms whose images lie 15.4 Å apart, and corrected them likewise. That changed their energies by −0.11 eV at +3, −0.03 eV at +2, 0.00 eV at +1 and −0.02 eV at 0. DD-RSH-CAM wasn't run in that cell, and its energies at those charges are given the same changes. Any other charge takes the change of the nearest one that was repeated.", "As the Fermi level rises through the gap, the defect's charge goes from +3 to +2, then +1, then 0. (+3/+2) lies 0.02 eV above the valence-band top and 2.30 eV below the conduction-band bottom. (+2/+1) lies 0.55 eV above the valence-band top and 1.76 eV below the conduction-band bottom. (+1/0) lies 1.09 eV above the valence-band top and 1.22 eV below the conduction-band bottom. No negative state was found to be stable in the gap (though the crossing (0/−1) lies only 0.28 eV inside the conduction band).", "Counting from the valence-band top, the study from r²SCAN's energies, in HSE06's gap of 2.3 eV, has (+2/+1) at 0.45 eV; (+1/0) at 0.96 eV. That puts (+2/+1) 1.81 eV and (+1/0) 1.30 eV below HSE06's conduction-band bottom.", "At a charge of +3, with three unpaired electrons and 71% of the atoms' spin on one Mo, it has 4 Ga at 2.62 Å and 6 P at 2.68 Å. At a charge of +2, with two unpaired electrons and 70% of the atoms' spin on one Mo, it has 4 Ga at 2.53 to 2.62 Å and 6 P at 2.66 to 2.75 Å. At a charge of +1, with one unpaired electron and 70% of the atoms' spin on one Mo, it has 4 Ga at 2.50 to 2.61 Å and 6 P at 2.64 to 2.73 Å. At a charge of 0, it has 4 Ga at 2.49 to 2.54 Å and 6 P at 2.70 to 2.74 Å.", "At a charge of −2 it can rearrange, but the best such structure that was found misses being stable by 0.70 eV where it comes nearest: it has 6 P at 2.53 to 2.79 Å and 4 Ga at 2.56 to 2.67 Å, and one Ga atom has moved 1.2 Å off its site.", "The defect's own relaxation in DD-RSH-CAM gained 0.02 eV at +6, 0.01 eV at +5, 0.02 eV at +4, 0.05 eV at +3, 0.05 eV at +2, 0.04 eV at +1, 0.03 eV at 0, 0.04 eV at −1, 0.03 eV at −2, 0.05 eV at −3 and 0.04 eV at −4.", "At a charge of +1 the defect can capture an electron from the conduction-band bottom, which frees 1.22 eV. The atoms then move, by 1.6 amu^½ Å in mass-weighted distance, and give 0.17 eV to phonons, so the emission peaks at 1.06 eV. Of that relaxation, 0.04 eV is the correction for the cell's size, mostly for the ions' polarisation beyond it. The motion and its forces are only those within the cell. By the forces that set off that motion, the phonons' mean energy is 29 meV, and so the Huang–Rhys factor is 5.7. That makes the band 0.16 eV wide at half its height in the cold, and 0.23 eV at 300 K. The two states' parabolas cross 1.7 eV up, which is the classical barrier to capture without light. Any error in DD-RSH-CAM's gap passes into these energies. Stiff modes rule the phonons' mean energy, so the Huang–Rhys factor is a lower bound. This isn't the light of a transition within Mo's own d or f shells, which wasn't calculated. This hybrid's light, as it's calculated here, wasn't checked against measurement.", "Where Mo has a partly filled d or f shell, its levels are less sure, since its starting structures and spins come from semilocal functionals, and a hybrid too can misplace such a shell. That near the valence-band top, and at so high a charge, (+3/+2) may not lie in the gap at all, given the error of the correction for the cell's size."]}, "run_times": ["HSE06 single point, with a search for lower states, in our DFT code, 2 runs (54 to 55 atoms): 87 s each on 8 vCPUs (AMD EPYC, Intel Xeon).", "HSE06 relaxation, with a search for lower states, in our DFT code, 14 runs (54 to 55 atoms): 44 to 986 s each on 8 vCPUs (AMD EPYC, Intel Xeon).", "HSE06 band edges of the host in our DFT code (2 atoms): 6 s on 16 vCPUs (AMD EPYC).", "DD-RSH-CAM single point, with a search for lower states, in our DFT code, 2 runs (54 to 55 atoms): 125 to 228 s each on 8 vCPUs (AMD EPYC, Intel Xeon).", "DD-RSH-CAM relaxation, with a search for lower states, in our DFT code, 14 runs (54 to 55 atoms): 57 to 1,990 s each on 8 vCPUs (AMD EPYC, Intel Xeon).", "DD-RSH-CAM band edges of the host in our DFT code (2 atoms): 6 s on 16 vCPUs (AMD EPYC).", "HSE06 single point of a reference in our DFT code (1 atoms): 11 s on 8 vCPUs (AMD EPYC).", "r²SCAN single point, with a search for lower states, in our DFT code, 4 runs (54 to 55 atoms): 77 to 287 s each on 8 vCPUs (Intel Xeon).", "r²SCAN single point of a reference in our DFT code (1 atoms): 4 s on 8 vCPUs (AMD EPYC).", "G₀W₀ of the host in our DFT code (2 atoms): 72 s on 16 vCPUs (Intel Xeon).", "G₀W₀ of a doped supercell in our DFT code (55 atoms): 62 s on 16 vCPUs (Intel Xeon)."]}